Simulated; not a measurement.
{"formula": "HgZn3Te4", "space_group": "Pmn2_1", "property": "doping limits", "method": {"name": "r²SCAN+rVV10 supercells of the charged native defects, at one k-point, corrected for their size, and set against HSE06's band edges", "program": "VASP 6.6.1, with our DFT code for the band edges and the permittivity, and pydefect 0.10.1 for the correction", "known_error": "Where two crystals' limits differed by 0.75 eV or more, the one with the lower value had reached the higher measured carrier density in 26 of 26 p-type pairs, mostly against three oxides, and 36 of 47 n-type ones, and in wide gaps the limits can be too hopeful by 0.7 eV or more."}, "notes": ["The limits are from vacancies of Hg, Zn and Te; interstitial Hg, Zn and Te; the antisites Te on Hg, Te on Zn, Hg on Te and Zn on Te. Net charges are in brackets, with any spin. With its electrons paired, each is taken at its usual charges, or, if it has none, at growing charges of both signs, up to one that is too great for it, and beyond 4 only as far as its ions' full charges lead. Unpaired electrons are tried where one of those states has a level for them. A listed state needn't be the defect's stable one anywhere in the gap, and at a high charge may include carriers that the host traps beside it. The supercell has 48 atoms, and its images lie 10.4 Å apart. There, at one mean-value k-point, away from Γ, VASP relaxed 89 defect structures with PBEsol, and then, with r²SCAN+rVV10, each defect's best at each charge that it held. A relaxation stops, often at its first step in the second functional, once it is predicted to gain under 4 meV more in the first or 8 meV in the second, and that gain is counted. One that runs out of steps may have up to 50 meV left. The size correction (after Kumagai and Oba) uses a static permittivity of 11.6 to 12.3 by axis.", "A limit is the Fermi level at which the first of these native defects costs nothing, and says nothing of whether a dopant dissolves or is shallow.", "The remaining notes are on the crystal's structure and ground state.", "Without spin–orbit coupling, a narrow gap in r²SCAN+rVV10 of a compound of Sb, Te, Hg or Tl can be too wide as well as too narrow.", "With spin–orbit coupling a gap in r²SCAN+rVV10 is usually too narrow, so it needn't be nearer the real one than the gap without."], "caution": "Some of these results are doubtful; see the notes after them.", "structure": {"cell": {"a": 8.719, "b": 7.549, "c": 7.193}, "sites": [["Hg", "2a", 0, 0.1658, 0], ["Zn", "2a", 0, 0.8273, 0.4953], ["Zn", "4b", 0.2496, 0.335, 0.4935], ["Te", "2a", 0, 0.1617, 0.3906], ["Te", "2a", 0, 0.8155, 0.8617], ["Te", "4b", 0.2388, 0.6594, 0.3604]], "relaxed_in": "r²SCAN+rVV10", "starting_structure": "a calculated one from the Alexandria database"}, "values": {"host_band_gap_eV": 1.64, "p_type_limit_above_valence_band_eV": -0.54, "n_type_limit_below_conduction_band_eV": 0.49, "growth_for_these_limits": "the best for each doping"}, "ground_state": {"method": "r²SCAN+rVV10", "program": "our DFT code", "energy_above_hull_meV_per_atom": 9, "magnetic_order": "none"}, "notes_on_the_results": {"notes": ["Aligned by the mean electrostatic potential, HSE06's valence-band top lies 0.24 eV below r²SCAN+rVV10's, and its conduction-band bottom 0.23 eV above r²SCAN+rVV10's, whose gap is 1.18 eV with the supercell's settings. These values leave out spin–orbit coupling, which narrows the ground state's gap by 0.25 eV. The chemical potentials are bounded by the crystal's competing phases, calculated in our DFT code with r²SCAN+rVV10 at 0 K. Any lower form of its own formula is ignored. These energies put the crystal 9 meV per atom above its competing phases of other formulas, which is within the functional's error, so it is taken as level with them, which narrows the chemical potentials' range or fixes them.", "p-type limit: −0.54 eV, counted from the valence-band top into the gap, and so inside the band. Only with the Fermi level there would interstitial Hg (2+) cost nothing. This is with chemical potentials, counted from the elements at 0 K, of −0.32 eV for Hg, −1.07 eV for Zn and 0.00 eV for Te, in equilibrium with elemental Te, solid HgTe from the Materials Project and solid ZnTe from the Materials Project.", "In that growth, with the Fermi level at the valence-band top, the formation energies, in the order in which the donors would pin it, are 1.09 eV for interstitial Hg (2+), 1.14 eV for Te on Zn (2+), 1.23 eV for Te on Hg (2+), 1.29 eV for interstitial Zn (2+), 1.38 eV for Hg on Te (2+), 1.73 eV for the Te vacancy (2+), 1.21 eV for Te on Hg (+, spin 1/2), 1.30 eV for Te on Zn (+, spin 1/2), 3.11 eV for Zn on Te (2+), 1.97 eV for interstitial Zn (+, spin 1/2), 1.98 eV for interstitial Hg (+, spin 1/2), 2.14 eV for Hg on Te (+, spin 1/2), 2.54 eV for the Te vacancy (+, spin 1/2) and 3.59 eV for Zn on Te (+, spin 1/2). Where a defect costs more at a greater charge, by these energies it never takes that charge with the Fermi level in the gap. Interstitial Hg (2+) has 2 Te at 2.63 Å and 1 Hg at 2.90 Å, and one Hg atom has moved 1.3 Å away from it.", "n-type limit: 0.49 eV, counted from the conduction-band bottom into the gap. With the Fermi level there, the Zn vacancy (2−) costs nothing. This is with chemical potentials, counted from the elements at 0 K, of 0.00 eV for Hg, −0.75 eV for Zn and −0.32 eV for Te, in equilibrium with elemental Hg, solid HgTe from the Materials Project and solid ZnTe from the Materials Project.", "In that growth, with the Fermi level at the conduction-band bottom, the formation energies, in the order in which the acceptors would pin it, are −0.97 eV for the Zn vacancy (2−), −0.79 eV for the Hg vacancy (2−), 0.38 eV for the Zn vacancy (−, spin 1/2), 1.09 eV for the Te vacancy (2−), 1.30 eV for Hg on Te (2−), 3.83 eV for Hg on Te (4−), 2.22 eV for Zn on Te (2−), 3.41 eV for Zn on Te (3−, spin 1/2), 1.51 eV for Hg on Te (−, spin 1/2), 3.09 eV for interstitial Te (2−), 1.87 eV for the Te vacancy (−, spin 1/2), 2.61 eV for Zn on Te (−, spin 1/2) and 2.87 eV for interstitial Te (−, spin 1/2). Where a defect costs more at a greater charge, by these energies it never takes that charge with the Fermi level in the gap. For Zn on Te (4−) there is only a rough estimate from PBEsol, by which it would pin the Fermi level later. Around the Zn vacancy (2−), its 4 nearest Te (at first 2.63 Å away) move about 0.2 Å inwards.", "Te on Hg (4+), Te on Hg (3+), Te on Zn (4+), Te on Zn (3+), Hg on Te (4+), Hg on Te (3+), Zn on Te (4+), Zn on Te (3+) and the Hg vacancy (−) are left out, since each doesn't hold that charge here, and takes electrons from the valence band or from distant atoms. Hg on Te (3−) is left out, since it doesn't hold that charge here, and gives electrons to the conduction band or to distant atoms. Whether a defect holds a charge was tested only in PBEsol or r²SCAN, so a state that is left out might be held with the Fermi level between r²SCAN's band edge and HSE06's. The p-type limit lies beyond r²SCAN's own band edge, so such a state could pin the Fermi level sooner. A hole or an electron in a wide orbital that is made of a band's own states is taken to move with that band's edge from r²SCAN to HSE06. The formation energies above include that change, which is 0.24 eV for the Zn vacancy (−, spin 1/2), 0.45 eV for Hg on Te (4−) and 0.23 eV for Zn on Te (3−, spin 1/2)."]}, "run_times": {"this_property": ["Our DFT code, r²SCAN single point, 2 runs (16 atoms): 12 s (24 k-points) and 52 s (96 k-points) on 4 vCPUs.", "Our DFT code, r²SCAN single point with band energies (16 atoms, 24 k-points, bands at 54 k-points): 18 s on 16 vCPUs (AMD EPYC).", "Our DFT code, r²SCAN single point with band energies, 2 runs (16 atoms): 21 s (54 k-points, bands at 4 k-points) and 34 s (24 k-points, bands at 9 k-points) on 4 vCPUs.", "Our DFT code, HSE06 single point with band energies (16 atoms, 36 k-points, bands at 2 k-points): 2.8 min on 32 vCPUs (AMD EPYC).", "Our DFT code, r²SCAN DFPT Γ-point phonons, permittivity and Born charges with their ground state (16 atoms, 48 k-points, 180-point k-mesh for the density and further k-points of its own for the field's response): 13 min on 16 vCPUs (Intel Xeon).", "pydefect, finite-size charge corrections, 117 runs: 2 to 3 s each on 4 vCPUs (AMD EPYC), summing to 4.2 min.", "Its runs, timed or not, include those on the perfect crystal, and any on an element, but not those behind its hull of competing phases."]}}